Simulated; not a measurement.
{"title": "Diffusion of La through Ti₂N, by Ti vacancies", "series": ["Guests in Ti₂N, on the Ti site", "La in conducting nitrides, on a metal's site"], "method": "Plane-wave PAW DFT in our DFT code, in a neutral periodic cell of the ideal crystal, of fixed size, at 0 K, with no zero-point energy or spin–orbit coupling. The learned potentials PET-MAD-S 1.6 and PET-OMat-S 1.0 proposed starting structures, and give none of the values. r²SCAN relaxed them with quicker settings: a 2×2×2 k-mesh, a smearing of 0.2 eV, coarser grids, larger cores for a host's late metals, and plane waves that fade out around 390 eV. r²SCAN's energies are single points at those structures, on a 6×6×6 mesh (interpolated from a coarser one) with that cutoff at 510 eV and a search for lower electronic and magnetic states, and are extrapolated from a smearing of 0.1 eV to none. PBEsol, RPBE and optB86b-vdW gave single points on the coarse mesh, with spin only where r²SCAN has moments and with those structures stretched to each one's own lattice, and take r²SCAN's correction for the mesh.", "search": "As the barrier was high, each potential led a search of its own. In the one that is kept, the potential found 38 forms and tried 214 paths between them. Over both, r²SCAN made 60 relaxations, screened the saddles that could matter by single points, and made 55 climbing-image elastic bands, from bent starts. No saddle's vibrations were calculated. The search allows one vacancy, within 5.2 Å of the guest, and at most one host atom on a wrong site, so it leaves out clusters of vacancies. This is diffusion through the perfect lattice, while in a real film grain boundaries are often much faster.", "definitions": "The migration barrier is the highest saddle of the lowest path found on which the guest can travel without end, over the defect's lowest form. The pair has to travel as a whole, so the vacancy must also get round the guest, or leave it and come back. A binding energy is positive where the two attract. The activation energies are the highest saddle over the lone guest on its site, with and without the cost of making the vacancy, and hold at low temperature while few guests are paired. But where a vacancy costs less than the binding energy, most guests on these sites are paired in equilibrium, so the one with equilibrium vacancies counts from the pair, and equals the migration barrier. Clusters aren't allowed for. A guest that prefers another sort of site has to pay that difference too. A removed host atom goes to a reservoir at either of two limits. Each is where the host meets that pure element (hexagonal close-packed Ti; N₂ gas) or, if that comes first, where the other element's vacancies cost nothing. Each method has its own limits, which are named as in r²SCAN. These are outer bounds, which ignore antisites, the host's other compounds and any that the guest would form. A relaxation volume is by how much the defect would swell the crystal at a fixed shape (which the bulk modulus also assumes), and directions are on the conventional cell's three axes.", "known_errors": "Against measurements, the main method's activation energies with equilibrium vacancies, taken at a pure element's chemical potential or midway between the two and not at these records' narrower limits, were 51% off on average (2.25 eV, and at worst 101% too high, for Mo in MoSi₂) for 10 cases in TiC, ZrC, NbC, NiAl, MoSi₂, TiSi₂, CoSi₂ and TiN, and 9 were too high. That misses our mark for the values. The other functionals erred alike. The cell's size and the search's limits explain a part. The rest, which wasn't tested, is probably that real samples are off stoichiometry, and diffuse by clusters of defects or along boundaries. So diffusion in a real film may be many decades faster. The barrier wasn't checked apart from the other terms. In tests, a final mesh 1.6 times as dense moved 9 barriers by 0.01 eV on average (0.4% of their size, and 0.03 eV at most), and 21 vacancies' formation energies by 0.03 eV on average (1.4% of their size, and 0.13 eV at most). Cells of twice the size moved 14 barriers by 0.09 eV on average (3.0% of their size, and 0.39 eV at most), and 12 vacancies' formation energies by 0.07 eV on average (2.3% of their size, and 0.29 eV at most). VASP in our DFT code's place moved 7 barriers by 0.01 eV on average (0.3% of their size, and 0.02 eV at most), and 4 vacancies' formation energies by 0.01 eV on average (0.3% of their size, and 0.02 eV at most). The search can miss a lower path or form. Of 53 routes that a test searched again, twice as hard and with other potentials, 4 ended with a saddle or a resting form over 0.1 eV lower, and 2 with one that much higher, by up to 23% of the barrier. Binding energies are less sure in proportion. The denser mesh moved 7 of them by 0.03 eV on average (9% of their size, and 0.06 eV at most), and the larger cells moved 10 by 0.04 eV (10%, and 0.14 eV at most).", "doubts": ["Some of these results are doubtful; see the notes after them."], "host": {"name": "Ti₂N", "structure": "anti-rutile", "space_group": "P4_2/mnm (136)", "r²SCAN lattice constants, Å": [4.935, 4.935, 3.023], "r²SCAN bulk modulus, GPa": 217, "supercell": "96 sites, at least 11.57 Å from their images", "formation energy, eV per atom": {"r²SCAN": -1.47, "PBEsol": -1.47, "RPBE": -1.18, "optB86b-vdW": -1.45}, "r²SCAN chemical potentials, in eV from the pure elements'": {"Ti-rich": {"Ti": 0.0, "N": -4.4}, "N-rich": {"Ti": -2.2, "N": 0.0}}}, "values": {"migration barrier, eV": {"r²SCAN": 3.53, "PBEsol": 3.54, "RPBE": 3.15, "optB86b-vdW": 3.43}, "vacancy's formation energy, eV": {"against pure Ti": {"r²SCAN": 3.86, "PBEsol": 4.1, "RPBE": 3.46, "optB86b-vdW": 3.94}, "Ti-rich": {"r²SCAN": 3.86, "PBEsol": 4.1, "RPBE": 3.46, "optB86b-vdW": 3.94}, "N-rich": {"r²SCAN": 1.66, "PBEsol": 1.89, "RPBE": 1.69, "optB86b-vdW": 1.76}}, "activation energy with equilibrium vacancies, eV": {"Ti-rich": {"r²SCAN": 5.51, "PBEsol": 5.66, "RPBE": 5.08, "optB86b-vdW": 5.42}, "N-rich": {"r²SCAN": 3.53, "PBEsol": 3.54, "RPBE": 3.3, "optB86b-vdW": 3.43}}, "binding energy of the lowest pair, eV": {"r²SCAN": 1.88, "PBEsol": 1.98, "RPBE": 1.54, "optB86b-vdW": 1.95}, "activation energy at a fixed concentration of vacancies, eV": {"r²SCAN": 1.65, "PBEsol": 1.57, "RPBE": 1.61, "optB86b-vdW": 1.48}, "r²SCAN binding energy of a pair 4.66 Å apart, partly with the quicker settings, eV": 0.03, "the path's highest hop that moves the guest": {"in which": "an atom of Ti moves 3.14 Å and the guest moves 1.5 Å", "its top over the lowest pair, eV": {"r²SCAN": 3.53, "PBEsol": 3.54, "RPBE": 3.2, "optB86b-vdW": 3.43}}, "directions": "That barrier is for travel along [0 0 1] or any equivalent. A vacancy that goes further than 5.2 Å from the guest wasn't tried, and might open more directions at that barrier.", "migration barrier in all three dimensions (an upper bound), eV": {"r²SCAN": 3.78, "PBEsol": 3.81, "RPBE": 3.56, "optB86b-vdW": 3.68}, "agreement": "r²SCAN, PBEsol, RPBE and optB86b-vdW put the migration barrier from 3.15 to 3.54 eV, a spread of 11% of r²SCAN's value."}, "rates": {"about": "Each is log₁₀ of a rate in s⁻¹, as ν exp(−E/kT) with that functional's energy. ν is 4.6 THz, the frequency in a sine-shaped well of the limiting hop's r²SCAN height, length and mass. That leaves out the entropy and the number of equivalent hops, which can add two or more decades, and an error of 0.1 eV is 0.75 decades at 400 °C.", "one pair's passages over the highest saddle": {"100 °C": {"r²SCAN": -35.0, "PBEsol": -35.2, "RPBE": -29.9, "optB86b-vdW": -33.6}, "400 °C": {"r²SCAN": -13.8, "PBEsol": -13.9, "RPBE": -10.9, "optB86b-vdW": -13.0}, "800 °C": {"r²SCAN": -3.9, "PBEsol": -4.0, "RPBE": -2.1, "optB86b-vdW": -3.4}}}, "the lowest form, in r²SCAN": {"form": "The guest lies off the sites, 0.94 Å from the nearest. Empty or shared sites: Ti (0.9 Å from the guest), N (1.5 Å from the guest), Ti (2.0 Å from the guest). An atom of N (3.7 Å from the guest) lies off the sites, 1.94 Å from an atom of Ti.", "guest's nearest atoms' distances, Å": {"N": [2.53, 2.84, 2.96], "Ti": [2.72, 2.82, 2.9, 3.02, 3.13, 3.17, 3.26]}, "guest's moment, μB": 0.0, "relaxation volume, Å³": 4.7, "atoms around the guest (x y z from it, Å)": "N 1.85 1.22 -1.21; Ti -1.71 -0.24 2.10; Ti 0.32 -2.53 -1.19; N 1.78 1.17 1.87; Ti 0.90 0.14 -2.75; N -0.60 -1.27 -2.60; Ti 0.42 2.75 -1.16; Ti 0.26 -2.48 1.89; Ti -2.17 2.28 0.38; Ti 0.35 2.64 1.88; N -3.03 1.19 -1.13"}, "the highest saddle, in r²SCAN": {"on a hop in which": "an atom of Ti moves 3.14 Å and the guest moves 1.5 Å", "guest's nearest atoms' distances, Å": {"N": [2.36, 2.38, 2.42], "Ti": [2.66, 2.95, 3.03, 3.04, 3.06]}, "guest's moment, μB": 0.02, "relaxation volume, Å³": 10.2, "atoms around the guest (x y z from it, Å)": "N -1.11 1.02 -1.82; N 1.58 -1.77 -0.17; N -1.04 -1.63 1.46; Ti -0.72 2.47 0.68; Ti -0.11 -0.39 2.92; Ti 2.61 -0.77 1.34; Ti 0.43 2.38 -1.85; Ti -2.67 -0.54 1.41; Ti 2.51 -0.67 -1.68; Ti -2.55 -0.47 -1.73; Ti 0.58 -2.79 1.35; Ti 0.55 -2.72 -1.70; Ti -0.02 -0.17 -3.26; Ti 2.91 1.85 -0.21; N 1.34 3.22 -0.21"}, "path": {"about": "Energies here are r²SCAN's with the quicker settings, over form A, which is the lowest with the final ones. These hops can be repeated without end, and each round advances the guest by 3.02 Å along [0 0 1] on average.", "forms": {"A": {"energy, eV": 0.0, "form": "The guest lies off the sites, 0.94 Å from the nearest. Empty or shared sites: Ti (0.9 Å from the guest), N (1.5 Å from the guest), Ti (2.0 Å from the guest). An atom of N (3.7 Å from the guest) lies off the sites, 1.94 Å from an atom of Ti."}, "B": {"energy, eV": 0.65, "form": "The guest lies off the sites, 0.71 Å from the nearest. Empty sites: Ti (0.7 Å from the guest), Ti (2.3 Å from the guest)."}, "C": {"energy, eV": 1.71, "form": "The guest is on a site of Ti, 0.12 Å from its centre. Empty site: Ti (4.9 Å from the guest)."}, "D": {"energy, eV": 0.09, "form": "The guest lies off the sites, 1.16 Å from the nearest. Empty or shared sites: Ti (1.2 Å from the guest), N (1.4 Å from the guest), Ti (1.8 Å from the guest). An atom of N (3.1 Å from the guest) lies off the sites, 1.9 Å from an atom of Ti."}, "E": {"energy, eV": 1.13, "form": "The guest is on a site of Ti, 0.4 Å from its centre. Empty or shared sites: N (1.7 Å from the guest), Ti (2.5 Å from the guest). An atom of N (2.4 Å from the guest) lies off the sites, 1.94 Å from an atom of Ti."}, "F": {"energy, eV": 1.05, "form": "The guest is on a site of Ti, 0.6 Å from its centre. Empty or shared sites: N (1.5 Å from the guest), Ti (2.4 Å from the guest). An atom of N (3.3 Å from the guest) lies off the sites, 1.91 Å from an atom of Ti."}, "G": {"energy, eV": 1.1, "form": "The guest is on a site of Ti, 0.13 Å from its centre. Empty site: Ti (2.7 Å from the guest)."}}, "hops": [{"from": "A", "to": "B", "in which": "an atom of N moves 1.99 Å", "top, eV": 1.12}, {"from": "B", "to": "C", "in which": "an atom of Ti moves 2.75 Å", "top, eV": 3.22}, {"from": "C", "to": "B", "in which": "an atom of Ti moves 2.75 Å", "top, eV": 3.22}, {"from": "B", "to": "D", "in which": "an atom of N moves 2.22 Å", "top, eV": 1.51}, {"from": "D", "to": "E", "in which": "an atom of Ti moves 3.14 Å and the guest moves 1.5 Å", "top, eV": 3.51}, {"from": "E", "to": "F", "in which": "the guest moves 2.0 Å", "top, eV": 1.95}, {"from": "F", "to": "G", "in which": "an atom of N moves 2.23 Å", "top, eV": 2.18}, {"from": "G", "to": "F", "in which": "an atom of N moves 2.23 Å", "top, eV": 2.18}, {"from": "F", "to": "E", "in which": "the guest moves 2.0 Å", "top, eV": 1.95}, {"from": "E", "to": "D", "in which": "an atom of Ti moves 3.14 Å and the guest moves 1.5 Å", "top, eV": 3.51}, {"from": "D", "to": "B", "in which": "an atom of N moves 2.22 Å", "top, eV": 1.51}, {"from": "B", "to": "A", "in which": "an atom of N moves 1.99 Å", "top, eV": 1.12}]}, "notes_on_the_results": {"doubts": ["The host's atoms are arranged otherwise in the lowest pair than round the lone vacancy. The other methods take r²SCAN's choice for each, which may itself make their binding energies differ."]}, "run_times": ["r²SCAN relaxation of the perfect supercell, in our DFT code (96 atoms): 59 s on 16 vCPUs (AMD EPYC).", "r²SCAN single points at the full cutoff, on the fine mesh with a search for lower electronic states, and on the coarse mesh, in our DFT code, 2 runs (95 to 96 atoms): 547 to 1,086 s each on 16 vCPUs (AMD EPYC, Intel Xeon).", "single points in PBEsol, RPBE, optB86b-vdW, in our DFT code, 2 runs (95 to 96 atoms): 85 to 91 s each on 8 vCPUs (AMD EPYC).", "relaxations of a reference crystal or molecule in each functional, in our DFT code, 8 runs (2 to 6 atoms): 7 to 43 s each on 8 vCPUs (AMD EPYC).", "a search for forms and paths with the learned potential PET-MAD-S 1.6, which only proposes structures (95 atoms): 973 s on 8 vCPUs (AMD EPYC).", "a stretch of the search for the lowest path, which is many r²SCAN relaxations and elastic bands, in our DFT code, 2 runs (95 atoms): 311 to 599 s each on one H100.", "a search for forms and paths with the learned potential PET-OMat-S 1.0, which only proposes structures (95 atoms): 1,410 s on 8 vCPUs (Intel Xeon).", "r²SCAN single points at the full cutoff, on the fine mesh with a search for lower electronic states, and on the coarse mesh, in our DFT code, 9 runs (95 to 96 atoms): 33 to 54 s each on one H100.", "single points in PBEsol, RPBE, optB86b-vdW, in our DFT code, 2 runs (95 to 96 atoms): 10 to 62 s each on one H100.", "a search for single sites' forms with the learned potential PET-MAD-S 1.6, which only proposes structures, 2 runs (95 to 96 atoms): 63 to 418 s each on 4 vCPUs (AMD EPYC, Intel Xeon).", "r²SCAN relaxations of one site, in our DFT code, 2 runs (95 to 96 atoms): 70 to 261 s each on 8 vCPUs (AMD EPYC, Intel Xeon 6975P-C)."]}